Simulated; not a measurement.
{"formula": "Sr2CaTe3", "space_group": "Immm", "property": "dielectric response", "method": {"name": "r²SCAN perturbation theory for the field, and r²SCAN+rVV10 finite displacements for the vibrations, at 0 K", "program": "dft", "known_error": "In our tests against measurements, in r²SCAN, electronic permittivities of main-group and closed-shell compounds were typically 4% too high (65 crystals), and static ones under 20 were 4% off (85, mostly measured at room temperature)."}, "notes": ["The indices and the reflectance, at normal incidence, hold well below the gap and above the vibrations, and the polarisability is by Clausius and Mossotti's relation. A single permittivity is a mean over directions, and the single index and the reflectance follow from the mean electronic permittivity. The principal indices are listed lowest first, and the birefringence is their spread.", "Tensors have x along a and y in the plane of a and b, and a Born tensor is that of the atom at its site's listed position, with a row for each direction of the field. An element's sites are numbered in the structure's order.", "The listed frequencies are harmonic, at Γ and transverse, with each degenerate set given once. Stability away from Γ wasn't calculated.", "The values leave out spin–orbit coupling.", "The remaining notes are on the crystal's structure and ground state.", "The gap in r²SCAN+rVV10 is typically 20 to 30% too narrow, by our tests.", "With spin–orbit coupling a gap in r²SCAN+rVV10 is usually too narrow, so it needn't be nearer the real one than the gap without."], "structure": {"cell": {"a": 4.634, "b": 6.577, "c": 13.918}, "sites": [["Sr", "4i", 0, 0, 0.3321], ["Ca", "2a", 0, 0, 0], ["Te", "2d", 0.5, 0, 0.5], ["Te", "4j", 0.5, 0, 0.1596]], "relaxed_in": "r²SCAN+rVV10", "starting_structure": "a calculated one from the Alexandria database"}, "values": {"static_permittivity": 10.8, "electronic_permittivity": 5.55, "ionic_permittivity": 5.26, "refractive_index": 2.36, "principal_refractive_indices": [2.355, 2.356, 2.357], "birefringence": 0.001, "reflectance_below_the_gap": 0.163, "electronic_polarisability_Å3_per_formula_unit": 30.5, "static_permittivity_tensor": [[10.6, 0, 0], [0, 11.3, 0], [0, 0, 10.6]], "electronic_permittivity_tensor": [[5.55, 0, 0], [0, 5.55, 0], [0, 0, 5.55]], "born_charges_e": [{"site": "Sr", "mean": 2.35, "tensor": [[2.32, 0, 0], [0, 2.34, 0], [0, 0, 2.4]]}, {"site": "Ca", "mean": 2.38, "tensor": [[2.45, 0, 0], [0, 2.4, 0], [0, 0, 2.29]]}, {"site": "Te1", "mean": -2.37, "tensor": [[-2.3, 0, 0], [0, -2.45, 0], [0, 0, -2.34]]}, {"site": "Te2", "mean": -2.36, "tensor": [[-2.4, 0, 0], [0, -2.31, 0], [0, 0, -2.37]]}], "infrared_active_frequencies_cm-1": [72, 81, 99, 122, 128, 129, 137, 149, 172], "permittivity_that_each_adds": [0.11, 0.12, 0.19, 0.57, 1.41, 1.17, 0.39, 0.99, 0.31], "other_optical_frequencies_cm-1": [67, 75, 97, 110, 130, 141], "highest_polar_longitudinal_frequency_cm-1": 198}, "ground_state": {"method": "r²SCAN+rVV10", "program": "dft", "energy_above_hull_meV_per_atom": 10, "magnetic_order": "none"}, "notes_on_the_results": {"notes": ["Of the 5.26 that the ions add to the mean permittivity, 1.41 comes from the vibration at 128 cm⁻¹ (kinetic energy 78% Ca and 19% Te), 1.17 from that at 129 cm⁻¹ (56% Sr and 43% Te) and 0.99 from that at 149 cm⁻¹ (82% Ca and 17% Te). The lowest vibration that adds 0.1 or more is at 72 cm⁻¹ (77% Te and 14% Sr), and adds 0.11. The polar vibrations' mean frequency, weighted by what each adds and taken over inverse squares, is 126 cm⁻¹.", "The lowest optical vibration's kinetic energy is 61% Te and 39% Sr, and the highest one's 91% Ca.", "The structure's symmetry forbids piezoelectricity."]}, "run_times": {"this_property": ["r²SCAN+rVV10 finite-difference Γ-point phonons with their ground state (6 atoms, 64 k-points): 36 s on 16 vCPUs (Intel Xeon).", "r²SCAN DFPT permittivity and Born charges with their ground state (6 atoms, 64 k-points, further k-points of its own for the field's response): 49 s on 4 vCPUs (AMD EPYC).", "Together these used 13 vCPU-minutes."]}}